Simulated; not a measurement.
{"formula": "HfFe2", "space_group": "P6_3/mmc", "property": "plasma frequency and Fermi velocity", "method": {"name": "r²SCAN", "program": "The DFT code and BoltzTraP2 26.3.1", "known_error": "In our tests on 28 metals, its plasma frequencies missed the measured ones by 13% in the median and were mostly too high, most of all in the magnets Fe and FeSn, at 1.7 and 2.6 times the measured."}, "notes": ["BoltzTraP2 interpolated the bands from 105 irreducible k-points. The sums over the Fermi surface are at 300 K, without spin–orbit coupling. The plasma frequency is Drude's, unscreened. All electrons are taken to have one mean free path λ, which isn't calculated. Correlations that make electrons heavier are left out.", "These are the figures of the magnetic order that is given, and can change much with that order.", "The remaining notes are on the crystal's structure and ground state.", "r²SCAN puts the magnetic metals Cr, Fe and Co too low in energy beside many of their compounds, so one that has been made can seem unstable, most of all where that element is among its competing phases.", "r²SCAN can give a metal moments that are too large, or that the real one lacks, and can choose the wrong order."], "values": {"plasma_frequency_eV": 3.22, "rms_fermi_velocity_1e5_m_per_s": 3.32, "resistivity_times_mean_free_path_1e-16_ohm_m2": 16.8, "lowest_plasma_frequency_eV": 2.74, "highest_plasma_frequency_eV": 4.01, "resistivity_times_mean_free_path_along_best_axis_1e-16_ohm_m2": 10.9, "resistivity_times_mean_free_path_along_worst_axis_1e-16_ohm_m2": 23.1, "spin_polarisation_of_current_percent": 30}, "structure": {"cell": {"a": 4.983, "c": 8.105}, "sites": [["Hf", "4f", "1/3", "2/3", 0.0614], ["Fe", "2a", 0, 0, 0], ["Fe", "6h", 0.8323, 0.6646, 0.25]], "relaxed_in": "r²SCAN", "starting_structure": "a calculated one from the Materials Project"}, "ground_state": {"method": "r²SCAN", "program": "dft", "energy_above_hull_meV_per_atom": 12, "magnetic_order": "ferrimagnetic"}, "notes_on_the_results": {"notes": ["The plasma frequency is 2.74 eV in the ab plane and 4.01 along c, with a root mean square of 3.22.", "The resistivity times λ is 23.1 × 10⁻¹⁶ Ω m² in the ab plane and 10.9 along c, with a harmonic mean of 16.8.", "The mean plasma frequency is 2.60 eV for the majority spin and 1.90 eV for the minority spin, which add in squares. In these sums the two spins have 0.31 and 0.22 states per eV and atom, with root-mean-square velocities of 3.50 and 3.05 × 10⁵ m/s. With one relaxation time, the current's spin polarisation is 30%, in favour of the majority spin.", "The remaining notes are on the crystal's structure and ground state.", "The crystal lies 12 meV per atom above another structure of this formula, one from the Materials Project in space group Fd-3m."]}, "run_times": {"this_property": ["r²SCAN single point with band energies, 3 runs (12 atoms, 600 k-points, spin-polarised): from 24 s (bands at 105 k-points) to 43 s (bands at 320 k-points) on 16 vCPUs (AMD EPYC), summing to 95 s.", "BoltzTraP2, band interpolation and Boltzmann transport, 2 runs (12 atoms): 5 s (16 bands, 105 irreducible k-points) and 6 s (15 bands, 56 irreducible k-points) on 4 vCPUs (AMD EPYC).", "Together these used 26 vCPU-minutes."]}}